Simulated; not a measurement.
{"material": "amorphous Zr₆₅W₁₄Cu₁₂Si₉", "nominal_atomic_percent": {"Cu": 12.0, "Si": 9.0, "W": 14.0, "Zr": 65.0}, "how_its_cells_were_made": "The learned potential PET-MAD-S 1.6 cooled 6 melts of about 100 atoms (starting temperature 2500 to 2900 K) at 28 to 31 K/ps, with its pressure corrected to DFT's, to 45% of their starting temperature, and then to 300 K in a few ps. VASP, in r²SCAN at one k-point, without spin, then relaxed each glass's atoms and volume at 0 K. So fast a quench leaves more disorder than a real glass has, and the composition may really crystallise or unmix.", "cell": "Number 3 of 6. One cell's values scatter about the glass's.", "atoms_in_the_cell": {"Cu": 12, "Si": 9, "W": 14, "Zr": 65}, "structure": {"method": "A learned potential's quench, relaxed in r²SCAN by VASP.", "cubic_cell_side_angstrom": 12.604, "positions_angstrom": {"Cu": [[12.51, 11.51, 4.09], [10.61, 11.0, 7.65], [3.92, 7.67, 2.02], [9.81, 10.01, 10.07], [11.14, 2.48, 6.2], [2.42, 9.78, 2.08], [6.7, 12.45, 9.26], [10.87, 11.71, 1.89], [10.85, 7.37, 1.39], [10.62, 11.87, 11.75], [9.8, 0.46, 6.54], [7.01, 3.56, 3.04]], "Si": [[5.12, 8.76, 10.74], [4.79, 12.59, 4.24], [6.06, 11.37, 0.99], [5.75, 4.4, 4.82], [4.28, 9.45, 5.7], [1.92, 11.4, 10.41], [9.17, 0.33, 3.2], [12.08, 3.55, 2.43], [0.3, 7.46, 8.88]], "W": [[3.83, 12.56, 1.87], [5.03, 1.55, 8.23], [5.8, 1.91, 5.53], [7.44, 1.26, 7.38], [5.11, 11.79, 6.69], [8.53, 6.54, 0.12], [4.28, 2.56, 3.58], [7.62, 7.13, 7.38], [10.98, 4.4, 4.61], [7.85, 5.89, 4.95], [1.16, 11.98, 1.84], [9.72, 2.46, 2.04], [6.37, 5.3, 11.7], [1.18, 6.17, 11.2]], "Zr": [[2.43, 11.14, 4.45], [12.4, 10.15, 9.23], [7.2, 2.46, 10.17], [2.18, 5.34, 8.83], [1.85, 4.54, 1.17], [3.71, 10.45, 12.5], [11.38, 7.77, 11.18], [7.21, 9.03, 5.33], [8.64, 5.23, 10.03], [12.04, 1.38, 0.6], [7.82, 3.56, 0.41], [6.42, 8.43, 0.55], [0.01, 0.07, 6.75], [4.14, 3.53, 10.43], [5.07, 6.74, 5.98], [8.54, 0.38, 0.31], [10.09, 10.7, 5.01], [8.28, 7.8, 2.79], [2.22, 8.11, 4.25], [5.22, 6.27, 9.22], [0.25, 10.53, 12.36], [4.43, 11.33, 9.57], [5.97, 5.82, 2.14], [5.13, 10.03, 3.14], [3.93, 6.4, 12.1], [7.84, 8.01, 10.22], [2.56, 8.0, 7.36], [5.5, 9.01, 8.05], [9.44, 5.19, 2.59], [7.11, 10.75, 11.17], [0.95, 3.29, 11.14], [10.15, 2.55, 11.3], [3.25, 5.32, 3.74], [0.29, 6.1, 6.4], [11.37, 4.97, 0.14], [8.17, 10.6, 2.51], [11.61, 1.27, 3.9], [6.58, 1.0, 2.48], [9.43, 0.02, 9.49], [9.47, 9.4, 0.09], [6.81, 4.15, 7.44], [10.31, 8.14, 7.99], [11.63, 5.1, 9.63], [3.8, 3.84, 6.73], [1.27, 7.6, 0.87], [0.35, 3.09, 7.89], [1.77, 1.88, 2.55], [2.39, 8.66, 10.29], [4.66, 3.08, 0.84], [9.67, 2.76, 8.39], [10.29, 7.52, 4.98], [2.45, 11.01, 7.58], [12.41, 0.65, 9.97], [2.83, 1.2, 5.76], [5.37, 0.65, 11.74], [2.41, 0.89, 12.15], [12.04, 9.31, 2.77], [0.0, 9.31, 6.04], [2.5, 1.35, 8.86], [8.59, 2.73, 5.01], [7.42, 12.12, 5.12], [9.74, 5.25, 7.0], [0.01, 6.15, 3.23], [1.03, 3.57, 4.88], [7.98, 10.52, 7.82]]}}, "density": {"method": "The volume that VASP's r²SCAN gave after the learned potential's quench.", "known_error": "Against 31 measured amorphous metals it was 3% high on average, and its root-mean-square error in a change was 9%.", "g_per_cm3": 7.89}, "resistivity": {"method": "Calculated by the Kubo–Greenwood formula, in r²SCAN without spin, by our plane-wave PAW DFT code, at 500 eV on a shifted 3×3×3 mesh. The formula's delta function is broadened to a half-width of 0.1 eV at 1/e of its height. The conductivity is averaged over the axes. The structure is VASP's relaxed one, with no thermal motion, so the temperature enters only by the Fermi function. Spin–orbit coupling, localisation beyond the cell, and a real sample's impurities, voids and surfaces are left out.", "known_error": "It narrowly missed our bar on 93 measured amorphous metals with under 40% of Mn, Fe and Co. It was about 10% low on average, and the root-mean-square error of the logarithm was 26% (32% among films), against 53% for one constant. By a split made afterwards, the 71 that are based on transition metals give 21% against 28%, with 83% of clearly different pairs in the right order, where our bar is 85%. All ten that measure over 300 µΩ cm came out at 0.4 to 0.7 of that. Only one of the 93 held nitrogen, and none was a boride or phosphide of an early transition metal.", "cautions": ["Some of these results are doubtful; see the notes after them."], "at_300_k_microohm_cm": 184.0, "at_other_broadenings_microohm_cm": {"0.05 eV": 181.0, "0.2 eV": 175.0, "0.4 eV": 161.0}, "notes_on_the_results": {"cautions": ["In this cell, the program found no broadening at which the conductivity is level at 300 K.", "Among the checked alloys that were calculated at 100 to 200 µΩ cm, one constant did as well as this method (22%), so a small difference from another such alloy may not be real."]}}, "density_of_states": {"method": "Our sums over the same levels, in r²SCAN without spin, by our plane-wave PAW DFT code, each broadened by exp(−x²/s²) with s = 0.15 eV, and counting both spins.", "known_error": "It wasn't checked against measurements. A measured Sommerfeld coefficient is larger than the bare one, by the electrons' coupling to vibrations and spins.", "at_the_fermi_level_per_ev_and_atom": 0.88}, "run_times": ["r²SCAN ground state and Kubo–Greenwood sums in our DFT code (100 atoms): 352 s on 16 vCPUs (AMD EPYC)."]}